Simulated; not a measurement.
{"formula": "Zr2CrFe3", "space_group": "P6_3/mmc", "property": "optical response and colour of a metal", "method": {"name": "r²SCAN", "program": "dft", "known_error": "In our tests on 21 metals, its reflectance near 633 nm missed the measured one by 4 percentage points in the median, but by 19 to 28 in copper, TiN and AuAl₂, and in an earlier test by 38 in VN."}, "notes": ["The spectrum is that of independent particles, without local fields or spin–orbit coupling. The free electrons' damping isn't calculated, but taken as 0.1 eV. The transitions between bands are smeared by 0.1 eV, and their lifetimes, which would smooth peaks and dips, are left out.", "A reflectance is a flat surface's at normal incidence, and the colour is that of its mirror reflection in daylight. They and ε are means over polarisations. The film is free-standing and has that mean ε, and the sunlight is AM1.5G. The sphere is far smaller than the wavelength, and a value for a range is a mean over photon energy.", "These are the figures of the magnetic order that is given, and can change much with that order. The plasma energy and colour can be far off if the moments are false. Its magnetic order, with its orbitals, has less symmetry than the structure, and so adds to any difference between polarisations. Domains, or warmth, would average that part out.", "The lowest plasmon is taken as the first energy at which ε₁ rises through zero with an ε₂ under 2, or under 5 if that zero is sharp. The strongest peak of energy loss can lie far higher. Over 8 eV ε₁ often grazes zero, so the plasmon can be many eV wide, and another zero could have counted. Its energy hasn't been tested against measurement.", "The remaining notes are on the crystal's structure and ground state.", "r²SCAN puts the magnetic metals Cr, Fe and Co too low in energy beside many of their compounds, so one that has been made can seem unstable, most of all where that element is among its competing phases.", "r²SCAN can give a metal moments that are too large, or that the real one lacks, and can choose the wrong order."], "caution": "The crystal's structure or ground state is in some doubt; see the notes after the results.", "structure": {"cell": {"a": 5.013, "c": 8.284}, "sites": [["Zr", "4f", "1/3", "2/3", 0.0638], ["Cr", "2a", 0, 0, 0], ["Fe", "6h", 0.8308, 0.6616, 0.25]], "relaxed_in": "r²SCAN", "starting_structure": "a calculated one from the Materials Project"}, "values": {"unscreened_plasma_energy_of_free_electrons_eV": 1.92, "least_unscreened_plasma_energy_over_polarisations_eV": 1.44, "polarisation_of_plasmon_and_onset": "across c", "lowest_plasmon_eV": 17.46, "interband_onset_eV": null, "reflectance_percent": {"450 nm": 57, "550 nm": 57, "633 nm": 60, "650 nm": 61}, "permittivity_at_633_nm": {"ε1": -2.0, "ε2": 27}, "interband_ε2": {"0.5 eV": 88, "0.75 eV": 60, "1 eV": 55, "1.25 eV": 48, "1.5 eV": 35, "2 eV": 26, "3 eV": 19, "5 eV": 9.0}, "plasmonic_quality_−ε1/ε2_at_633_nm": 0.07, "colour_CIELAB": {"L*": 81, "a*": 1, "b*": 1, "C*": 1}, "sunlight_absorbed_by_an_opaque_piece_percent": 38, "daylight_through_a_10_nm_film_percent": 17, "width_of_hyperbolic_range_eV": 0.0, "absorption_of_a_small_sphere_in_water_um2_per_um3": {"400 to 700 nm": 12, "700 to 1350 nm": 3.5}, "mean_interband_ε2_from_800_to_2500_nm": 54}, "ground_state": {"method": "r²SCAN", "program": "dft", "energy_above_hull_meV_per_atom": 91, "magnetic_order": "antiferromagnetic"}, "notes_on_the_results": {"notes": ["The free electrons' plasma energy is 1.92 eV (2.1 across c and 1.4 along c). The plasmon is given for light polarised across c, where the crystal conducts best. That polarisation's ε₁ first rises through zero at 9.29 eV, but with an ε₂ of 2.0 that is too damped to count as a plasmon. With such a loss a zero counts only if its width is under a fifth of its energy, and this one's width is 4.09 eV. The lowest zero that is sharp, or has little loss, is the plasmon at 17.46 eV.", "For light polarised across c, the ε₂ of the transitions between bands is already over 1 at 0.3 eV, the lowest energy that is looked at, so no onset is given. A clear window, in which it stays under 1 just above the plasmon, is looked for only where the plasmon lies under 5 eV.", "At 633 nm, by axis, ε is −3.5 + 25i across c and 1.1 + 30i along c.", "The absorption of a small sphere of it in water has no strong, clear peak between 0.5 and 5 eV, but rises to 59 μm² per μm³ by 5 eV. The sphere's plasmon needs ε₁ near −3.5 and a small ε₂.", "From 1.42 eV to 2.17 eV, ε₁ is negative for one polarisation and positive for another, and that is the widest of several such stretches. But to count as hyperbolic it has to be larger in size than ε₂ in both, and no such range is 0.05 eV wide. Within that stretch it comes nearest at 1.78 eV, where ε is −5.2 + 31i across c and 5.5 + 33i along c.", "The remaining notes are on the crystal's structure and ground state.", "Another structure of this formula, one from the Materials Project in space group Amm2, lies 33 meV per atom below the crystal.", "In its magnetic order, a distortion shifts atoms by up to 0.02 Å, which is averaged out in the structure that is given."]}, "run_times": {"this_property": ["r²SCAN single point with independent-particle optics (12 atoms, 600 k-points, 203 bands, k·p interpolation between the k-points, spin-polarised): 5.5 min on 16 vCPUs (Intel Xeon)."]}}